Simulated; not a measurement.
{"formula": "Ag3Bi3MnSe8", "space_group": "R-3m", "property": "Bader charges", "method": {"name": "r²SCAN+rVV10, with Bader's analysis of the density", "program": "our DFT code", "known_error": "In our tests on over 100 crystals, our DFT code's and VASP's mean charges of an element differed by 0.01 e in the median, and by about 0.3 e at most, in perchlorates, where our DFT code's match a calculation with all the electrons."}, "notes": ["A Bader charge is not an oxidation state: in a salt it's usually smaller, and in an alloy it also counts how the atoms share the space.", "Our own script averages the atoms' charges, and gives any maximum of the density on a bond between two like atoms of a non-metal or metalloid to those atoms.", "Electrons between the atoms, as in an electride, count as an atom's unless the density has a maximum there.", "The values leave out spin–orbit coupling.", "The remaining notes are on the crystal's structure and ground state.", "Without a U, r²SCAN+rVV10 can turn an insulating sulfide or selenide with moments into a metal, as r²SCAN did GaV₄S₈ in our tests, though most such metals had no gap in HSE06 either.", "r²SCAN+rVV10 can give a metal moments that are too large, or that the real one lacks, and can choose the wrong order."], "values": {"mean_charges_e": {"Ag": 0.41, "Bi": 1.09, "Mn": 1.2, "Se": -0.71}, "mean_basin_volumes_Å3": {"Ag": 19.1, "Bi": 23.8, "Mn": 11.4, "Se": 28.8}}, "structure": {"cell": {"a": 8.136, "c": 19.504}, "sites": [["Ag", "9d", 0.5, 0, 0.5], ["Bi", "9e", 0.5, 0, 0], ["Mn", "3a", 0, 0, 0], ["Se", "6c", 0, 0, 0.2449], ["Se", "18h", 0.1486, 0.8514, 0.0799]], "relaxed_in": "r²SCAN+rVV10", "starting_structure": "a calculated one from the Alexandria database"}, "ground_state": {"method": "r²SCAN+rVV10", "program": "our DFT code", "energy_above_hull_meV_per_atom": 45, "magnetic_order": "ferromagnetic"}, "notes_on_the_results": {"notes": ["The remaining notes are on the crystal's structure and ground state.", "The ground state's Fermi level lies about 0.5 eV below a gap of about 0.4 eV, with 2 holes between them for every 15 atoms."]}, "run_times": {"this_property": ["Our DFT code, r²SCAN+rVV10 single point with Bader charges (15 atoms, 6×6×6 k-mesh, spin-polarised): 70 s on 16 vCPUs (AMD EPYC)."]}}